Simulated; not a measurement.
{"formula": "BaAgF4", "space_group": "Cmcm", "property": "magnetic ground state among collinear orders", "method": {"name": "r²SCAN", "program": "dft", "known_error": "On oxides and halides that come out as metals without a U in our tests, it told rightly whether a magnet has a net moment or is an antiferromagnet in 25 of 44, and gave moments to 32 of 38 that have no magnetic order. Its competing phases and elements may have used any of our builds. Put on one zero, their energies agreed within 0.13 meV per atom in nine of ten, but about one magnetic run in fifty ended in another state."}, "caution": "Some of these results are doubtful; see the notes after them.", "structure": {"cell": {"a": 4.49, "b": 15.529, "c": 5.819}, "sites": [["Ag", "4c", 0, 0.0972, 0.25], ["Ba", "4c", 0, 0.3391, 0.25], ["F", "4a", 0, 0, 0], ["F", "4c", 0, 0.602, 0.25], ["F", "8f", 0, 0.1956, 0.5158]], "relaxed_in": "r²SCAN", "starting_structure": "a calculated one from the Alexandria database"}, "values": {"magnetic_order": "none", "kind_of_order_is_decided_in_this_method": true, "net_moment_μB_per_formula_unit": 0.0}, "ground_state": {"method": "r²SCAN", "program": "dft", "energy_above_hull_meV_per_atom": 64}, "notes_on_the_results": {"notes": ["The crystal lies 64 meV per atom above another structure of this formula, one from OQMD in space group I4/mcm.", "No lower state came from starting with parallel or opposed spins. The first, coarse run had moments, which died in the relaxation.", "By the formula's charges, there are holes on its Ag or its anions, which r²SCAN may spread too far. So the real crystal may have moments or a gap, as most other salts with such holes do in our calculations."]}}